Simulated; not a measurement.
{"formula": "TiCrCu4Al2", "space_group": "P4/mmm", "property": "relaxed structure and formation energy", "method": {"name": "r²SCAN", "program": "dft", "known_error": "On magnetic metals in our tests, it missed measured formation enthalpies by 0.08 eV per atom and volumes by 2% on average. Its competing phases and elements may have used any of our builds. Put on one zero, their energies agreed within 0.13 meV per atom in nine of ten, but about one magnetic run in fifty ended in another state."}, "notes": ["A learned potential took the relaxation's first steps, and DFT finished it. No distortion of lower symmetry was looked for, except any that an order of spins or orbitals brings, so the crystal may be unstable against one.", "The hull is built from a list of measured and predicted phases of these elements, in the same method. Most of those were relaxed by a learned potential and then loosely by DFT, which in a few left the potential's cell as it was.", "In our tests the cohesive energies of 22 transition metals missed by 0.4 eV per atom on average, and a compound carries its elements' errors in proportion.", "The states at the Fermi level are averaged over about 0.1 eV.", "A label such as Al1 counts that element's sites, in the structure's order.", "Our list of phases has no other structure of this formula, so none was compared.", "r²SCAN puts the magnetic metals Cr, Fe and Co too low in energy beside many of their compounds, so one that has been made can seem unstable, most of all where that element is among its competing phases. In our tests, the formation energies of CoSb, Co₂P, Zr₂Co, HfCo₂, FeGe, FeSi and Cr₃Si lay about 0.1 to 0.2 eV per atom above measured ones, but those of Pt's alloys with Cr or Fe (CrPt₃, FePt, FePt₃ and Fe₃Pt) lay about as far below.", "r²SCAN can give a metal moments that are too large, or that the real one lacks, and can choose the wrong order."], "structure": {"cell": {"a": 4.244, "c": 5.894}, "sites": [["Ti", "1a", 0, 0, 0], ["Cr", "1d", 0.5, 0.5, 0.5], ["Cu", "4i", 0, 0.5, 0.2452], ["Al", "1b", 0, 0, 0.5], ["Al", "1c", 0.5, 0.5, 0]], "relaxed_in": "r²SCAN", "before_relaxation": {"source": "a calculated one from the Open Quantum Materials Database", "space_group": "P4/mmm", "cell": {"a": 4.231, "c": 5.94}, "sites": [["Ti", "1a", 0, 0, 0], ["Cr", "1d", 0.5, 0.5, 0.5], ["Cu", "4i", 0, 0.5, 0.2503], ["Al", "1b", 0, 0, 0.5], ["Al", "1c", 0.5, 0.5, 0]]}}, "values": {"formation_energy_eV_per_atom": -0.199, "energy_above_hull_meV_per_atom": 61, "cohesive_energy_eV_per_atom": 4.07, "band_gap_eV": 0.0, "states_at_fermi_level_per_eV_per_atom": 0.33, "unenhanced_sommerfeld_coefficient_mJ_per_K2_per_mol_of_atoms": 0.79, "density_g_per_cm3": 6.38, "volume_Å3_per_atom": 13.27, "magnetic_order": "antiferromagnetic", "kind_of_order_is_decided_in_this_method": true, "net_moment_μB_per_formula_unit": 0.0, "dimensions_of_bonding": 3, "is_polar": false, "nearest_neighbours_Å": {"Cu–Al": 2.57, "Ti–Cu": 2.57, "Cr–Cu": 2.6}, "neighbours": {"Ti": "8 Cu at 2.57 Å and 6 Al (2 at 2.95 and 4 at 3.00 Å)", "Cr": "8 Cu at 2.60 Å and 6 Al (2 at 2.95 and 4 at 3.00 Å)", "Cu": "2 Ti at 2.57 Å, 4 Al (2 at 2.57 and 2 at 2.60 Å), 2 Cr at 2.60 Å and 6 Cu (1 at 2.89 and 5 at 3.00 Å)", "Al1": "8 Cu at 2.60 Å, 2 Ti at 2.95 Å and 4 Cr at 3.00 Å", "Al2": "8 Cu at 2.57 Å, 2 Cr at 2.95 Å and 4 Ti at 3.00 Å"}, "lowest_mixture_of_other_formulas": [{"formula": "Cu2TiAl", "space_group": "Fm-3m", "share_of_atoms": 0.5, "formation_energy_eV_per_atom": -0.337, "structure_is_from": "the Materials Project"}, {"formula": "Cu9Al4", "space_group": "P-43m", "share_of_atoms": 0.361, "formation_energy_eV_per_atom": -0.23, "structure_is_from": "the Materials Project"}, {"formula": "Cr4Al", "space_group": "I4/m", "share_of_atoms": 0.069, "formation_energy_eV_per_atom": -0.113, "structure_is_from": "Alexandria"}, {"formula": "Cr", "share_of_atoms": 0.069}], "energy_above_that_mixture_meV_per_atom": 61}, "notes_on_the_results": {"notes": ["The formation energy is relative to ω-Ti (lower in r²SCAN than its usual form), antiferromagnetic bcc Cr, fcc Cu and fcc Al."]}, "run_times": {"relaxation_and_ground_state": ["The learned potential PET-OMat, first guess at the structure, which DFT may not use (8 atoms): 10 s on 4 vCPUs (AMD EPYC).", "r²SCAN single point, 9 runs (spin-polarised): from 12 s (8 atoms, 96 k-points) to 32 s (8 atoms, 864 k-points) on 4 vCPUs (Intel Xeon), summing to 3.2 min.", "r²SCAN single point, 4 runs (spin-polarised): from 6 s (16 atoms, 144 k-points, light settings) to 23 s (32 atoms, 72 k-points, light settings) on 16 vCPUs, summing to 51 s.", "r²SCAN relaxation, 3 runs (spin-polarised): from 9 s (8 atoms, 810 k-points, 4 steps) to 18 s (16 atoms, 200 k-points, 4 steps) on 16 vCPUs (Intel Xeon), summing to 40 s.", "r²SCAN single point with band energies (16 atoms, 432 k-points, bands at 123 k-points, spin-polarised): 46 s on 16 vCPUs (Intel Xeon).", "Together these used 50 vCPU-minutes."]}}